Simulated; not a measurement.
{"formula": "K3Ac2PuO6", "space_group": "C2/m", "property": "magnetic ordering temperature, exchange couplings and magnons", "method": {"name": "r²SCAN+U (U = 1 eV on Pu) fit to collinear orders' energies, with a classical Monte Carlo", "program": "The DFT code and UppASD 6.0.2", "known_error": "Our tests had too few crystals with such spins to give its error."}, "notes": ["These values belong to the calculated collinear order, which may well not be the real one, and another order would have others.", "The couplings are from the energies of collinear orders, with the relaxed crystal held. 10 runs were made, in cells of up to 24 atoms. The k-meshes have 18 to 24 points.", "The Curie–Weiss temperature is much rougher than an ordering temperature, and can have the wrong sign where couplings compete.", "With the same couplings, quantum spins S would have mean-field and Curie–Weiss temperatures (S + 1)/S times as large as these classical ones.", "With a U the couplings and magnons may still be too strong. Classical spins order too low, which can hide that in the temperature.", "The remaining notes are on the crystal's structure and ground state.", "With spin–orbit coupling a gap in r²SCAN+U is usually too narrow, so it needn't be nearer the real one than the gap without.", "r²SCAN+U can choose the wrong magnetic order, or give one to a crystal that really has none."], "caution": "Some of these results are doubtful; see the notes after them.", "values": {"neel_temperature_K": null}, "structure": {"cell": {"a": 6.542, "b": 11.299, "c": 6.62, "beta": 109.29}, "sites": [["K", "2a", 0, 0, 0], ["K", "4g", 0, 0.3387, 0], ["Ac", "4h", 0, 0.1667, 0.5], ["Pu", "2d", 0, 0.5, 0.5], ["O", "4i", 0.2449, 0, 0.6952], ["O", "8j", 0.2247, 0.3407, 0.6953]], "relaxed_in": "r²SCAN+U (U = 1 eV on Pu)", "starting_structure": "a calculated one from the Alexandria database"}, "ground_state": {"method": "r²SCAN+U", "program": "dft", "energy_above_hull_meV_per_atom": 11, "magnetic_order": "antiferromagnetic"}, "notes_on_the_results": {"notes": ["Because of the f moments of Pu, none of the figures below is given as a value.", "They are fitted to E = −Σ J e·e over pairs of unit vectors, so a positive J favours parallel spins. There are 5 couplings, out to 8.5 Å, which take in those of longer bonds. They have as many terms as there are energies, so nothing tests the fit. The spins are Pu 5.0 μB, by the orders' net moments. Spin–orbit coupling is left out, and the functional describes the f moments of Pu badly, so what follows may be far from the truth.", "The chief couplings in meV, each with the first atom's number of such neighbours and how their spins lie: Pu–Pu −0.22 (2 at 6.53 Å, opposed), −0.07 (4 at 6.53 Å, half opposed), −0.01 (2 at 6.62 Å, opposed), 0.00 (2 at 7.62 Å, parallel), 0.00 (4 at 8.49 Å, half opposed).", "All of one atom's couplings add up to: Pu +0.48 meV. In such a sum each counts as positive where it favours this order. In the model, parallel spins lie 0.61 meV per spin above this order, with the structure held.", "Cooled in UppASD, the model ends in a spiral or canted state, 0.01 meV per spin below this order. That gain is 4.5% of the cooled state's energy. In that state the Pu–Pu pairs at 6.53 Å that are opposed in this order have a mean cosine of −0.55, and the Pu–Pu pairs at 6.53 Å that are parallel in this order have a mean cosine of −0.14.", "In a classical Monte Carlo (UppASD) the cooled state orders at 0.68 K, against 1.9 K in mean field. That state isn't the collinear order that was calculated. The Curie–Weiss temperature is −2.9 K for these classical spins.", "The remaining notes are on the crystal's structure and ground state.", "The ground state's moments on plutonium are the spins alone, without the orbital moments that spin–orbit coupling brings. The real moments on plutonium, and their order, may be quite different, or they may vanish."]}, "run_times": {"this_property": ["r²SCAN+U single point, 8 runs (24 atoms, spin-polarised): from 19 s to 73 s (both of those: 24 k-points) on 16 vCPUs, summing to 5.5 min.", "r²SCAN+U single point, 2 runs (24 atoms, 18 k-points, spin-polarised): 1.8 to 2.6 min each on 4 vCPUs (Intel Xeon).", "UppASD, classical Heisenberg Monte Carlo temperature scan with the model's ground state (2 spins and 14 couplings per cell, supercells of some thousands of spins): 27 s on 16 vCPUs (AMD EPYC).", "Together these used 1.9 vCPU-hours."]}}